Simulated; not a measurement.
{"formula": "CoRh4Ga3", "space_group": "Pmmm", "property": "surface energy and work function", "of": {"face": "(0 1 1)", "terminations": ["half a plane of CoRh, with RhGa at 0.97 Å beneath it as cut", "half a plane of CoRh, with RhGa at 0.97 Å beneath it as cut"]}, "method": {"name": "r²SCAN on a slab", "program": "dft", "known_error": "In our r²SCAN tests on four faces of Fe and Ni, work functions were 0.25 to 1.0 eV too low, and Fe's mean surface energy matched measurement; other magnets' are untested."}, "notes": ["The slab was started in the crystal's magnetic order, and no other was tried at the face.", "The surface stress is rough: in our test on one face of a metal, it went from 0.8 to 1.9 N/m with the mesh and the thickness.", "The moments are sizes, for each element's outermost atoms, however deep those lie. Each is within a sphere whose radius is about 0.4 of its atom's shortest bond, so a change in that bond at the face changes the value by that alone.", "The cut leaves half of one plane on each side, and a face that ends in a whole plane can have very different values.", "The cut breaks 28.3 Rh–Ga (2.58 to 2.65 Å), 14.1 Co–Rh (2.58 to 2.63 Å), 14.1 Rh–Rh (2.95 to 3.02 Å), 7.1 Co–Ga (2.94 Å) and 7.1 Ga–Ga (3.04 Å) bonds per nm², for the two new faces together.", "The slab's two sides end in the same planes, but their atoms may lie differently, so its energy and stress are their means, and any pair of numbers has one for each.", "The slab is bare and stoichiometric. A learned potential (PET-OMat) chose its cut and starting positions, from which r²SCAN relaxed it, with its middle held. A reconstruction may have been missed, and no other thickness was tried.", "The remaining notes are on the crystal's structure and ground state.", "r²SCAN puts the magnetic metals Cr, Fe and Co too low in energy beside many of their compounds, so one that has been made can seem unstable, most of all where that element is among its competing phases.", "r²SCAN can give a metal moments that are too large, or that the real one lacks, and can choose the wrong order."], "structure": {"cell": {"a": 2.995, "b": 4.213, "c": 8.462}, "sites": [["Co", "1a", 0, 0, 0], ["Rh", "1f", 0.5, 0.5, 0], ["Rh", "1h", 0.5, 0.5, 0.5], ["Rh", "2s", 0.5, 0, 0.2557], ["Ga", "1c", 0, 0, 0.5], ["Ga", "2r", 0, 0.5, 0.2417]], "relaxed_in": "r²SCAN", "starting_structure": "a calculated one from the Alexandria database", "slab": {"atoms": 48, "thickness_A": 11.3, "surface_cell": {"a": 3.0, "b": 18.91, "gamma": 90.0}}}, "values": {"mean_surface_energy_J_per_m2": 2.13, "work_function_eV": [4.17, 4.23], "mean_tensile_surface_stress_averaged_over_directions_N_per_m": 1.4, "outer_atoms_move_out_from_slab_middle_A": [{"Rh": -0.21, "Co": -0.03}, {"Rh": -0.18, "Co": -0.06}], "moment_within_spheres_of_topmost_atoms_μB": [{"Co": 2.28}, {"Co": 2.3}], "their_moment_within_spheres_in_the_crystal_μB": [{"Co": 2.17}, {"Co": 2.17}]}, "ground_state": {"method": "r²SCAN", "program": "dft", "energy_above_hull_meV_per_atom": 16, "magnetic_order": "antiferromagnetic"}, "notes_on_the_results": {"notes": ["Another cut of this face gives 2.11 J/m², as the mean of its two sides."]}, "run_times": {"this_property": ["The learned potential PET-OMat, first guess at the structure, which DFT may not use (16 atoms): 9 s on 4 vCPUs (AMD EPYC).", "The learned potential PET-OMat, screening and relaxations of candidate slabs, 3 runs (at most 96 atoms): from 26 s (1 face) to 2.0 min (12 faces) on 16 vCPUs, summing to 2.9 min.", "r²SCAN relaxation in a fixed cell, 4 runs (spin-polarised, cell with vacuum): from 3.2 min (32 atoms, 65 k-points, 4 steps) to 17 min (48 atoms, 26 k-points, 5 steps) on 16 vCPUs, summing to 29 min.", "r²SCAN single point, 7 runs (spin-polarised): from 45 s (16 atoms, 1,064 k-points) to 5.3 min (48 atoms, 57 k-points, cell with vacuum) on 16 vCPUs (AMD EPYC), summing to 17 min.", "Together these used 13 vCPU-hours.", "These runs were for 4 cuts of its faces together."]}}